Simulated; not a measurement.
{"formula": "CaMn16O32", "space_group": "Pm", "property": "magnetic ground state among collinear orders", "method": {"name": "r²SCAN+U (U = 1.7 eV on Mn)", "program": "dft", "known_error": "On oxides and halides with a U in our tests, it told rightly whether a magnet has a net moment or is an antiferromagnet in 158 of 184, missed measured ordered moments by 0.3 μB on average, and gave an order to 10 of 11 that really have none. Its competing phases and elements may have used any of our builds. Put on one zero, their energies agreed within 0.13 meV per atom in nine of ten, but about one magnetic run in fifty ended in another state."}, "notes": ["The moments are spins alone, and a site's is that within a sphere whose radius is about 0.4 of its atom's shortest bond.", "A label such as Mn1 counts that element's sites, in the structure's order.", "In our tests on oxides, the gap in r²SCAN with a U missed measured ones by 0.5 eV on average, and was about as often too wide as too narrow."], "caution": "Some of these results are doubtful; see the notes after them.", "values": {"magnetic_order": "antiferromagnetic", "kind_of_order_is_decided_in_this_method": true, "net_moment_μB_per_formula_unit": 0.0, "site_moments_μB": {"Mn1": [2.6, -2.6], "Mn2": [2.52, -2.52], "Mn3": [2.63, -2.63], "Mn4": [2.67, -2.67], "Mn5": [2.53, -2.53], "Mn6": [3.25, -3.25], "Mn7": [2.64, -2.64], "Mn8": [3.11, -3.11], "Mn9": [2.57, -2.57], "Mn10": [2.63, -2.63], "Mn11": [2.56, -2.56], "Mn12": [2.73, -2.73], "O4": [0.07, -0.07], "O5": [0.07, -0.07], "O7": [0.08, -0.08], "O9": [0.04, -0.04], "O13": [0.07, -0.07], "O15": [0.06, -0.06], "O17": [0.04, -0.04], "O22": [0.06, -0.06], "O24": [0.03, -0.03]}, "list_of_orders": [{"order": "spins opposed in none of the Mn11–Mn11 pairs at 2.87 Å, none of the Mn1–Mn10 pairs at 2.89 Å, none of the Mn2–Mn9 pairs at 2.89 Å, all of the Mn10–Mn5 pairs at 2.89 Å, none of the Mn11–Mn2 pairs at 3.39 Å, all of the Mn10–Mn6 pairs at 3.39 Å, all of the Mn8–Mn9 pairs at 3.39 Å, all of the Mn10–Mn7 pairs at 3.44 Å and all of the Mn4–Mn9 pairs at 3.45 Å", "energy_meV_per_magnetic_atom": -3.0}, {"order": "spins opposed in none of the Mn11–Mn11 pairs at 2.87 Å, none of the Mn1–Mn10 pairs at 2.89 Å, none of the Mn2–Mn9 pairs at 2.89 Å, none of the Mn10–Mn5 pairs at 2.89 Å, none of the Mn11–Mn2 pairs at 3.39 Å, none of the Mn10–Mn6 pairs at 3.39 Å, all of the Mn8–Mn9 pairs at 3.39 Å, none of the Mn10–Mn7 pairs at 3.44 Å and all of the Mn4–Mn9 pairs at 3.45 Å", "energy_meV_per_magnetic_atom": -2.8}, {"order": "spins opposed in none of the Mn11–Mn11 pairs at 2.87 Å, none of the Mn1–Mn10 pairs at 2.89 Å, none of the Mn2–Mn9 pairs at 2.89 Å, none of the Mn10–Mn5 pairs at 2.89 Å, none of the Mn11–Mn2 pairs at 3.39 Å, all of the Mn10–Mn6 pairs at 3.39 Å, all of the Mn8–Mn9 pairs at 3.39 Å, none of the Mn10–Mn7 pairs at 3.44 Å and all of the Mn4–Mn9 pairs at 3.45 Å", "energy_meV_per_magnetic_atom": -1.2}, {"order": "the ground state's order (spins opposed in none of the Mn11–Mn11 pairs at 2.87 Å, none of the Mn1–Mn10 pairs at 2.89 Å, all of the Mn2–Mn9 pairs at 2.89 Å, all of the Mn10–Mn5 pairs at 2.89 Å, all of the Mn11–Mn2 pairs at 3.39 Å, none of the Mn10–Mn6 pairs at 3.39 Å, all of the Mn8–Mn9 pairs at 3.39 Å, all of the Mn10–Mn7 pairs at 3.44 Å and all of the Mn4–Mn9 pairs at 3.45 Å)", "energy_meV_per_magnetic_atom": -0.7}, {"order": "parallel spins", "energy_meV_per_magnetic_atom": 0}, {"order": "spins opposed in all of the Mn11–Mn11 pairs at 2.87 Å, half of the Mn1–Mn10 pairs at 2.89 Å, half of the Mn2–Mn9 pairs at 2.89 Å, half of the Mn10–Mn5 pairs at 2.89 Å, half of the Mn11–Mn2 pairs at 3.39 Å, half of the Mn10–Mn6 pairs at 3.39 Å, half of the Mn8–Mn9 pairs at 3.39 Å, half of the Mn10–Mn7 pairs at 3.44 Å and half of the Mn4–Mn9 pairs at 3.45 Å", "energy_meV_per_magnetic_atom": 21}]}, "structure": {"cell": {"a": 9.418, "b": 5.78, "c": 9.962, "beta": 91.09}, "sites": [["Ca", "1a", -0.0123, 0, 0.0201], ["Mn", "1a", 0.155, 0, 0.4112], ["Mn", "1a", 0.3263, 0, 0.9229], ["Mn", "1a", 0.6676, 0, 0.2164], ["Mn", "1a", 0.8361, 0, 0.7278], ["Mn", "1b", 0.1517, 0.5, 0.4099], ["Mn", "1b", 0.3209, 0.5, 0.9305], ["Mn", "1b", 0.67, 0.5, 0.2135], ["Mn", "1b", 0.8428, 0.5, 0.7375], ["Mn", "2c", 0.1664, 0.2492, 0.7216], ["Mn", "2c", 0.3419, 0.2501, 0.237], ["Mn", "2c", 0.6499, 0.2477, 0.9055], ["Mn", "2c", 0.8259, 0.249, 0.4218], ["O", "1a", 0.0366, 0, 0.7149], ["O", "1a", 0.2984, 0, 0.7335], ["O", "1a", 0.3077, 0, 0.1153], ["O", "1a", 0.3496, 0, 0.362], ["O", "1a", 0.6431, 0, 0.7787], ["O", "1a", 0.6855, 0, 0.0278], ["O", "1a", 0.6936, 0, 0.4051], ["O", "1a", 0.9553, 0, 0.4166], ["O", "1b", 0.0393, 0.5, 0.7205], ["O", "1b", 0.2958, 0.5, 0.74], ["O", "1b", 0.3127, 0.5, 0.1184], ["O", "1b", 0.3474, 0.5, 0.3624], ["O", "1b", 0.6473, 0.5, 0.7824], ["O", "1b", 0.6767, 0.5, 0.0256], ["O", "1b", 0.6944, 0.5, 0.4031], ["O", "1b", 0.9555, 0.5, 0.422], ["O", "2c", 0.1457, 0.2477, 0.2822], ["O", "2c", 0.1757, 0.2508, 0.53], ["O", "2c", 0.1783, 0.2286, 0.9122], ["O", "2c", 0.4567, 0.2368, 0.9253], ["O", "2c", 0.5394, 0.2504, 0.216], ["O", "2c", 0.8028, 0.2471, 0.2231], ["O", "2c", 0.8164, 0.2464, 0.6085], ["O", "2c", 0.8502, 0.2324, 0.8667]], "relaxed_in": "r²SCAN+U (U = 1.7 eV on Mn)", "starting_structure": "a calculated one from the Materials Project"}, "ground_state": {"method": "r²SCAN+U", "program": "dft", "energy_above_hull_meV_per_atom": 13}, "notes_on_the_results": {"notes": ["By their coarse meshes of k-points, the list's energies can be several meV off.", "Spins are opposed in all of the Mn2–Mn9 pairs at 2.87 Å and in none of the Mn12–Mn12 pairs at 2.88 Å.", "This is the lowest state found from 54 collinear starts. The list's distances and energies, per Mn, are from rougher runs with fewer k-points, on the structure relaxed from parallel spins. With the two compared states relaxed and with the full k-points, this state lies 5.7 meV per Mn below parallel spins. The order that is lowest in the list has no final run to set against this one, so the pattern of the opposed spins is in doubt. The list leaves out further states, from −1.2 up.", "The electrons with a U may settle in several states, and this is the lowest that a search found in this cell."]}}